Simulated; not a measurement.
{"formula": "SrMn4S8", "space_group": "R-3m", "property": "relaxed structure and formation energy", "method": {"name": "r²SCAN", "program": "dft", "known_error": "On magnetic metals in our tests, it missed measured formation enthalpies by 0.08 eV per atom and volumes by 2% on average. Its competing phases and elements may have used any of our builds. Put on one zero, their energies agreed within 0.13 meV per atom in nine of ten, but about one magnetic run in fifty ended in another state."}, "notes": ["A learned potential took the relaxation's first steps, and DFT finished it. No distortion of lower symmetry was looked for, except any that an order of spins or orbitals brings, so the crystal may be unstable against one.", "The hull is built from a list of measured and predicted phases of these elements, in the same method. Most of those were relaxed by a learned potential and then loosely by DFT, which in a few left the potential's cell as it was.", "In our tests the cohesive energies of 22 transition metals missed by 0.4 eV per atom on average, and a compound carries its elements' errors in proportion.", "The states at the Fermi level are averaged over about 0.1 eV.", "A label such as Mn1 counts that element's sites, in the structure's order.", "Our list of phases has no other structure of this formula, so none was compared.", "Without a U, r²SCAN can turn an insulating sulfide or selenide with moments into a metal, as r²SCAN did GaV₄S₈ in our tests, though most such metals had no gap in HSE06 either.", "r²SCAN can give a metal moments that are too large, or that the real one lacks, and can choose the wrong order."], "caution": "Some of these results are doubtful; see the notes after them.", "structure": {"cell": {"a": 6.92, "c": 21.363}, "sites": [["Sr", "3a", 0, 0, 0], ["Mn", "3b", 0, 0, 0.5], ["Mn", "9d", 0.5, 0, 0.5], ["S", "6c", 0, 0, 0.2275], ["S", "18h", 0.1715, 0.8285, 0.5614]], "relaxed_in": "r²SCAN", "before_relaxation": {"source": "a calculated one, made by putting other elements into a structure from the Materials Project or the Crystallography Open Database and relaxing it with the learned potential PET-OMat", "space_group": "R-3m", "cell": {"a": 6.711, "c": 21.225}, "sites": [["Sr", "3a", 0, 0, 0], ["Mn", "3b", 0, 0, 0.5], ["Mn", "9d", 0.5, 0, 0.5], ["S", "6c", 0, 0, 0.2286], ["S", "18h", 0.1649, 0.8351, 0.5612]]}}, "values": {"formation_energy_eV_per_atom": -1.058, "energy_above_hull_meV_per_atom": 35, "cohesive_energy_eV_per_atom": 4.01, "band_gap_eV": 0.0, "states_at_fermi_level_per_eV_per_atom": 0.45, "unenhanced_sommerfeld_coefficient_mJ_per_K2_per_mol_of_atoms": 1.07, "density_g_per_cm3": 3.17, "volume_Å3_per_atom": 22.71, "magnetic_order": "ferrimagnetic", "kind_of_order_is_decided_in_this_method": false, "net_moment_μB_per_formula_unit": 4.81, "dimensions_of_bonding": 3, "is_polar": false, "nearest_neighbours_Å": {"Mn–S": 2.37, "Sr–S": 2.97}, "neighbours": {"Sr": "6 S at 2.97 Å", "Mn1": "6 S at 2.44 Å [MnS₆ octahedron, angles 86 to 94°]", "Mn2": "6 S (4 at 2.37 and 2 at 2.38 Å) [MnS₆ octahedron, angles 86 to 94°]", "S1": "3 Mn at 2.38 Å", "S2": "3 Mn (2 at 2.37 and 1 at 2.44 Å) and 1 Sr at 2.97 Å"}, "shortest_distances_of_other_pairs_Å": {"Mn–Mn": 3.46}, "lowest_mixture_of_other_formulas": [{"formula": "MnS2", "space_group": "P-3m1", "share_of_atoms": 0.692, "formation_energy_eV_per_atom": -0.782, "structure_is_by_analogy": true}, {"formula": "MnS", "space_group": "F-43m", "share_of_atoms": 0.154, "formation_energy_eV_per_atom": -1.12, "structure_is_from": "the Materials Project"}, {"formula": "SrS", "space_group": "Fm-3m", "share_of_atoms": 0.154, "formation_energy_eV_per_atom": -2.464, "structure_is_from": "the Materials Project"}], "energy_above_that_mixture_meV_per_atom": 35}, "notes_on_the_results": {"notes": ["Through its 6 S, Sr shares edges with 6 Mn, and corners with 6 Mn. Through its 6 S, Mn1 shares edges with 6 Mn, and corners with 6 Sr. Through its 6 S, Mn2 shares edges with 2 Sr and 6 Mn.", "The formation energy is relative to fcc Sr (ferromagnetic in r²SCAN, unlike the real metal; the moments lower that metal by about 8 meV per Sr atom), antiferromagnetic δ-Mn (lower in r²SCAN than its usual form) and orthorhombic S₈.", "The MnS in the mixture lies 45 meV per atom below its usual form, which is in space group Fm-3m (COD 9008675).", "The relaxed crystal is itself among the listed phases, one built by analogy.", "The magnetic order is undecided, since the lowest states are too close to rank with confidence.", "The Mn ions lie on a symmetry axis and, by a rough count from the net moment, may have their d level partly filled. Uniform strains that split it led to no clearly lower state, but no run started from a Jahn–Teller distortion that alternates from ion to ion. So r²SCAN could have missed a gap that needs such a distortion, or an order of the orbitals or charges."]}, "run_times": {"relaxation_and_ground_state": ["The learned potential PET-OMat, first guess at the structure, which DFT may not use (13 atoms): 8 s on 4 vCPUs (AMD EPYC).", "r²SCAN single point, 2 runs (13 atoms, spin-polarised): 13 s (50 k-points) and 17 s (108 k-points, light settings) on 4 vCPUs (AMD EPYC).", "r²SCAN single point, 17 runs (spin-polarised): from 9 s (13 atoms, 196 k-points, light settings) to 36 s (26 atoms, 100 k-points, light settings) on 16 vCPUs (AMD EPYC), summing to 4.3 min.", "r²SCAN relaxation, 4 runs (spin-polarised): from 12 s (13 atoms, 162 k-points, 4 steps) to 31 s (13 atoms, 196 k-points, 11 steps) on 16 vCPUs (AMD EPYC), summing to 93 s.", "r²SCAN single point with band energies (13 atoms, 400 k-points, bands at 94 k-points, spin-polarised): 23 s on 16 vCPUs (AMD EPYC).", "Together these used 1.7 vCPU-hours."]}}